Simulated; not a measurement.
{"formula": "RbTaCl6", "space_group": "C2/c", "property": "band gap", "method": {"name": "HSE06, without phonons or spin–orbit coupling, but for the values that name the coupling", "program": "dft", "known_error": "We have no test on such crystals, and in our tests on other compounds of early transition metals HSE06 was usually wider than the measured gap, mostly an edge of absorption, by 0.4 to 1.0 eV."}, "notes": ["The change that spin–orbit coupling makes to the gap is from HSE06 made self-consistent with it.", "Coordinates of k are in the reciprocal axes of the conventional cell."], "structure": {"cell": {"a": 11.859, "b": 6.144, "c": 11.963, "beta": 101.55}, "sites": [["Rb", "4e", 0, 0.0983, 0.25], ["Ta", "4c", 0.25, 0.25, 0], ["Cl", "8f", 0.0782, 0.4004, 0.8945], ["Cl", "8f", 0.147, 0.0618, 0.5351], ["Cl", "8f", 0.214, 0.413, 0.1678]], "relaxed_in": "r²SCAN+rVV10", "starting_structure": "a calculated one from the Materials Project"}, "values": {"band_gap_eV": 3.95, "gap_type": "direct", "valence_top_at": "zone-boundary point k = (0.5, 0.5, −0.5)", "conduction_bottom_at": "zone-boundary point k = (0.5, 0.5, −0.5)", "least_direct_gap_eV": 3.95, "band_gap_with_spin_orbit_eV": 3.87, "gap_type_with_spin_orbit": "indirect, but nearly direct", "least_direct_gap_with_spin_orbit_eV": 3.89}, "ground_state": {"method": "r²SCAN+rVV10", "program": "dft", "energy_above_hull_meV_per_atom": 0, "band_gap_eV": 3.09, "band_gap_with_spin_orbit_eV": 3.02, "magnetic_order": "none"}, "run_times": {"this_property": ["HSE06 single point with band energies, 2 runs (16 atoms, 15 k-points): 15 s (bands at 2 k-points) and 19 s (bands at 7 k-points) on 16 vCPUs (AMD EPYC).", "HSE06+SOC single point with band energies (16 atoms, 15 k-points, bands at 2 k-points): 94 s on 32 vCPUs (Intel Xeon).", "Together these used 59 vCPU-minutes."]}}